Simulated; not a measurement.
{"formula": "Sr3Mn2VO9", "space_group": "P2/c", "property": "relaxed structure and formation energy", "method": {"name": "r²SCAN+U (U = 1.7 eV on Mn and 1 eV on V)", "program": "dft", "known_error": "On oxides and halides with a U in our tests, it missed measured formation enthalpies by 0.03 eV per atom and volumes by 1% on average. Its competing phases and elements may have used any of our builds. Put on one zero, their energies agreed within 0.13 meV per atom in nine of ten, but about one magnetic run in fifty ended in another state."}, "notes": ["A learned potential took the relaxation's first steps, and DFT finished it. No distortion of lower symmetry was looked for, except any that an order of spins or orbitals brings, so the crystal may be unstable against one.", "The hull is built from a list of measured and predicted phases of these elements, in the same method. Most of those were relaxed by a learned potential and then loosely by DFT, which in a few left the potential's cell as it was.", "The energies of the metals with a U, and of O₂, F₂ and Cl₂, each have a shift that is fitted to measured formation enthalpies.", "A label such as Sr1 counts that element's sites, in the structure's order.", "The formation energy is relative to fcc Sr (ferromagnetic in r²SCAN, unlike the real metal; the moments lower that metal by about 8 meV per Sr atom), Mn's fitted energy, V's fitted energy and O₂'s fitted energy.", "Our list of phases has no other structure of this formula, so none was compared.", "Its gap is called direct or indirect in the zone of the magnetic cell, which is twice as large as the crystal's primitive cell and folds its bands.", "In our tests on oxides, the gap in r²SCAN with a U missed measured ones by 0.5 eV on average, and was about as often too wide as too narrow.", "r²SCAN+U can choose the wrong magnetic order, or give one to a crystal that really has none."], "values": {"formation_energy_eV_per_atom": -2.69, "energy_above_hull_meV_per_atom": 48, "band_gap_eV": 0.52, "gap_is_direct": false, "least_direct_gap_eV": 0.53, "density_g_per_cm3": 5.5, "volume_Å3_per_atom": 11.42, "magnetic_order": "antiferromagnetic", "kind_of_order_is_decided_in_this_method": true, "net_moment_μB_per_formula_unit": 0.0, "dimensions_of_bonding": 3, "is_polar": false, "nearest_neighbours_Å": {"V–O": 1.77, "Mn–O": 1.9, "Sr–O": 2.64}, "neighbours": {"Sr1 and Sr2": "12 O at 2.64 to 2.81 Å [SrO₁₂ cuboctahedron]", "Mn": "6 O at 1.90 to 2.09 Å [MnO₆ octahedron, uneven bonds]", "V": "6 O (2 at 1.77, 2 at 1.87 and 2 at 2.02 Å) [VO₆ octahedron, uneven bonds, angles 84 to 96°]", "O1, O2 and O3": "2 Mn at 1.90 to 1.92 Å (175 to 180° apart) and 4 Sr at 2.67 to 2.78 Å", "O4 and O5": "1 Mn at 1.90 to 1.96 Å, 1 V at 1.87 to 2.02 Å (Mn–O–V 174 to 177°) and 4 Sr at 2.64 to 2.81 Å", "O6": "1 V at 1.77 Å, 1 Mn at 2.09 Å (V–O–Mn 175°) and 4 Sr at 2.68 to 2.81 Å"}, "shortest_distances_of_other_pairs_Å": {"Sr–Mn": 3.28, "Sr–V": 3.33, "Sr–Sr": 3.8, "Mn–Mn": 3.8, "Mn–V": 3.83}, "lowest_mixture_of_other_formulas": [{"formula": "Sr3V2O8", "space_group": "R-3m", "share_of_atoms": 0.433, "formation_energy_eV_per_atom": -3.057, "structure_is_from": "the Materials Project"}, {"formula": "SrMnO3", "space_group": "C222_1", "share_of_atoms": 0.389, "formation_energy_eV_per_atom": -2.551, "structure_is_from": "the Materials Project"}, {"formula": "Sr2Mn2O5", "space_group": "Pbam", "share_of_atoms": 0.1, "formation_energy_eV_per_atom": -2.611, "structure_is_from": "the Materials Project"}, {"formula": "Mn3O4", "space_group": "I4_1/amd", "share_of_atoms": 0.078, "formation_energy_eV_per_atom": -2.061}], "energy_above_that_mixture_meV_per_atom": 48}, "structure": {"cell": {"a": 6.665, "b": 5.476, "c": 9.388, "beta": 90.66}, "sites": [["Sr", "2e", 0, 0.2453, 0.25], ["Sr", "4g", 0.3286, 0.2424, 0.5837], ["Mn", "4g", 0.1628, 0.2493, 0.9175], ["V", "2f", 0.5, 0.2589, 0.25], ["O", "2a", 0, 0, 0], ["O", "2c", 0, 0.5, 0], ["O", "2e", 0, 0.7367, 0.25], ["O", "4g", 0.3348, 0.0161, 0.8321], ["O", "4g", 0.3363, 0.2444, 0.087], ["O", "4g", 0.3413, 0.4741, 0.3326]], "relaxed_in": "r²SCAN+U (U = 1.7 eV on Mn and 1 eV on V)", "before_relaxation": {"source": "a calculated one from the Alexandria database", "space_group": "P-3m1", "cell": {"a": 5.516, "c": 6.757}, "sites": [["Sr", "1a", 0, 0, 0], ["Sr", "2d", "1/3", "2/3", 0.3278], ["Mn", "2d", "1/3", "2/3", 0.8358], ["V", "1b", 0, 0, 0.5], ["O", "3e", 0.5, 0, 0], ["O", "6i", 0.1632, 0.8368, 0.6617]]}}, "notes_on_the_results": {"notes": ["The crystal's relaxation began in space group P-3m1 with 15 atoms in the primitive cell, and didn't keep that symmetry.", "Through its 12 O, Sr1 shares faces with 6 Sr, 6 Mn and 2 V, and corners with 12 Sr. Through its 12 O, Sr2 shares faces with 6 Sr, 5 Mn and 3 V, and corners with 12 Sr. Through its 6 O, Mn shares faces with 8 Sr, and corners with 3 Mn (Mn–O–Mn 175 to 180°) and 3 V. Through its 6 O, V shares faces with 8 Sr, and corners with 6 Mn.", "Against the structure on which the magnetic orders were first compared, the lowest one's relaxation shifts atoms by up to 0.12 Å.", "Occupations of the d shells' natural orbitals, out of 1 for each spin, with U = 1.7 eV on Mn and 1 eV on V: Mn, majority 0.99 × 3, 0.75, 0.46 and minority 0.27, 0.21, 0.13, 0.12, 0.11; V, majority 0.39, 0.37, 0.29, 0.28 × 2 and minority 0.37, 0.36, 0.29 × 2, 0.28."]}, "run_times": {"relaxation_and_ground_state": ["The learned potential PET-OMat, first guess at the structure, which DFT may not use (15 atoms): 13 s on 4 vCPUs (AMD EPYC).", "r²SCAN+U single point, 10 runs (15 atoms, spin-polarised): from 10 s to 35 s (both of those: 72 k-points) on 4 vCPUs (AMD EPYC), summing to 3.9 min.", "r²SCAN+U single point, 15 runs (spin-polarised): from 10 s (30 atoms, 72 k-points, light settings) to 1.9 min (60 atoms, 60 k-points, light settings) on 16 vCPUs (AMD EPYC), summing to 10 min.", "r²SCAN+U search for the lowest filling of the orbitals (15 atoms, 18 k-points, spin-polarised, light settings): 30 s on 4 vCPUs (AMD EPYC).", "r²SCAN+U relaxation, 4 runs (spin-polarised): from 17 s (15 atoms, 288 k-points, 5 steps) to 3.4 min (60 atoms, 60 k-points, 10 steps) on 16 vCPUs (AMD EPYC), summing to 6.1 min.", "r²SCAN+U single point with band energies, 2 runs (60 atoms, 72 k-points, spin-polarised): 84 s (bands at 20 k-points) and 3.2 min (bands at 86 k-points) on 16 vCPUs (AMD EPYC).", "Together these used 5.8 vCPU-hours."]}}